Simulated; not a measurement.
{"formula": "CsYI4", "space_group": "C2/c", "property": "refractive index and optical absorption", "method": {"name": "r²SCAN+rVV10 by independent particles, moved to HSE06's gap, without excitons, local fields, phonons or spin–orbit coupling", "program": "dft", "known_error": "In our tests on 54 crystals with direct gaps over 1.2 eV, it missed the refractive index measured below the gap by 3% on average, while Abbe numbers were about a quarter too high, and absorption near the edge was often only half the measured."}, "notes": ["If p, d or f levels of I form a band edge, spin–orbit coupling mixes them, which can brighten a weak or forbidden transition, though not one that parity forbids, and can shrink the spread between polarisations.", "The onsets share the error of HSE06's gap. In our tests on 150 semiconductors to which it gave 1 to 4 eV, HSE06 missed the measured gap by 0.3 eV on average, and was up to about 1 eV too narrow in ionic ones.", "Coordinates of k are in the reciprocal axes of the conventional cell.", "The remaining notes are on the crystal's structure and ground state.", "The gap of a halide in r²SCAN+rVV10 is typically 25 to 35% too narrow, by our tests.", "With spin–orbit coupling a gap in r²SCAN+rVV10 is usually too narrow, so it needn't be nearer the real one than the gap without."], "caution": "Some of these results are doubtful; see the notes after them.", "values": {"refractive_index_at_long_wavelengths": 1.79, "electronic_permittivity": 3.22, "refractive_index_at_589_nm": 1.85, "refractive_index_at_589_nm_by_polarisation": {"at 47° from c": 1.84, "along b": 1.86, "at 25° from a": 1.86}, "birefringence_at_long_wavelengths": 0.018, "birefringence_at_589_nm": 0.023, "abbe_number": 18, "onset_of_direct_absorption_at_1_per_μm_eV": 4.11, "onset_above_band_gap_eV": 0.16, "onset_of_direct_absorption_at_10_per_μm_eV": 4.28, "direct_absorption_at_589_nm_per_μm": 0, "efficiency_of_an_ideal_solar_cell_0.5_μm_thick_by_direct_absorption_percent": 0.0}, "structure": {"cell": {"a": 11.847, "b": 16.198, "c": 7.7, "beta": 112.11}, "sites": [["Cs", "4e", 0, 0.2154, 0.25], ["Y", "4e", 0, 0.5724, 0.25], ["I", "8f", 0.1524, 0.4333, 0.1719], ["I", "8f", 0.1745, 0.3037, 0.7221]], "relaxed_in": "r²SCAN+rVV10", "starting_structure": "a calculated one from the Alexandria database"}, "ground_state": {"method": "r²SCAN+rVV10", "program": "dft", "energy_above_hull_meV_per_atom": 70, "magnetic_order": "none"}, "notes_on_the_results": {"notes": ["Every transition is moved up by 0.61 eV, which makes the least direct gap 4.06 eV, as in HSE06. The band gap in HSE06 is 3.95 eV, and without phonons nothing is absorbed between the two.", "The transition across r²SCAN+rVV10's least direct gap, at a point near k = (0.02, 1, 0.41), is weak: its Kane energy 2|p|²/m is 0.08 eV, as a mean over polarisations. The first transition at that point whose mean Kane energy is 1 eV or more lies 0.46 eV higher.", "Some polarisation reaches 1 per μm at 4.08 eV, and at 4.16 eV all of them do, a spread of 0.09 eV. The first polarisation lies nearly perpendicular to the ab plane and the last at 13° from a, 71° apart.", "Up to 11 eV, the mean ε₂, smoothed by 0.1 eV, has peaks of 3.7 at 5.0 eV and 4.4 at 8.0 eV.", "Spin–orbit coupling, which is left out, narrows the least direct gap by 0.16 eV, and may move the onsets by as much.", "The remaining notes are on the crystal's structure and ground state.", "The crystal's relaxation moved far from the starting structure."]}, "run_times": {"this_property": ["HSE06 single point with band energies (12 atoms, 12 k-points, bands at 5 k-points): 30 s on 32 vCPUs (Intel Xeon).", "r²SCAN+rVV10 single point with independent-particle optics (12 atoms, 24 k-points, 12-point k-mesh for the optics, 207 bands, k·p interpolation between the k-points): 3.2 min on 4 vCPUs (Intel Xeon).", "r²SCAN+rVV10 single point with independent-particle optics (12 atoms, 24 k-points, 1 k-point for the optics, 50 empty bands): 1.9 min on 4 vCPUs (Intel Xeon).", "Together these used 37 vCPU-minutes."]}}